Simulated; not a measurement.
{"formula": "CuNbO3", "space_group": "C2/m", "property": "vacancy", "of": {"defect": "Nb vacancy", "site": ["Nb", "4h", 0, 0.2015, 0.5], "ends_as": "Cu on Nb's site, 4.5 Å from a vacancy of Cu", "charge": 0}, "method": {"name": "r²SCAN supercell, relaxed in a fixed cell", "program": "dft", "known_error": "In 25 pure metals the vacancy's energy was 0.3 eV from the measured one on average and up to 1.1 eV off, and five vacancies other than O's in compounds with a gap were 0.2 to 1.1 eV too low; no alloy or metallic compound was checked, and of magnetic compounds only two oxides, whose O vacancies were 0.3 and 0.9 eV too high."}, "notes": ["It is in a supercell of 80 atoms that repeats every 10.9 Å.", "In the compound the chemical potential of Nb is at most its element's, and wherever it is lower, the vacancy costs less by as much.", "Only the neutral defect was calculated, though in a crystal with a gap a charged one may cost less.", "An element's sites are numbered in the order in which the structure lists them.", "The remaining notes are on the crystal's structure and ground state.", "r²SCAN binds monovalent Cu in oxides too weakly against divalent Cu and the metal, by about 0.1 eV for each Cu atom in our test against measurement. So it makes Cu₂O unstable against CuO and Cu, though the real one is stable.", "r²SCAN puts Cu's and Ag's filled d levels too high, so such a compound's gap is typically 0.8 to 1.5 eV too narrow, and can close."], "caution": "Some of these results are doubtful; see the notes after them.", "values": {"formation_energy_with_its_atom_put_in_its_element_eV": 8.82, "the_same_with_no_atom_moved_eV": 16.27, "element_as": "bcc Nb (space group Im-3m)", "change_of_net_moment_muB": null}, "structure": {"cell": {"a": 9.545, "b": 8.549, "c": 6.746, "beta": 90.47}, "sites": [["Cu", "4g", 0, 0.1536, 0], ["Cu", "4i", 0.2184, 0, 0.2057], ["Nb", "4h", 0, 0.2015, 0.5], ["Nb", "4i", 0.2519, 0, 0.7297], ["O", "4i", 0.1287, 0, 0.4435], ["O", "4i", 0.3161, 0, 0.9803], ["O", "8j", 0.0956, 0.1636, 0.761], ["O", "8j", 0.131, 0.3381, 0.3913]], "relaxed_in": "r²SCAN", "starting_structure": "a measured one from the Crystallography Open Database"}, "ground_state": {"method": "r²SCAN", "program": "dft", "energy_above_hull_meV_per_atom": 32, "magnetic_order": "none"}, "notes_on_the_results": {"notes": ["Of the sites that DFT relaxed, the cheapest is Nb1.", "Relaxing moves the nearest atoms: 6 O by between 0.05 Å inwards and 0.10 Å outwards. One Cu atom moves into the empty site and leaves its own, so the defect is an antisite, 4.5 Å from a vacancy of Cu. The distances that shorten by 0.4 Å or more, to under 3.6 Å, are 1 Cu–O from 5.11 to 1.93 Å, 1 Cu–O from 6.02 to 1.93 Å, 1 Cu–O from 4.17 to 1.99 Å, 1 Cu–O from 3.48 to 2.02 Å, 1 Cu–O from 3.29 to 2.08 Å, 1 Cu–O from 5.87 to 2.08 Å and 4 more, which may include new bonds.", "It has a moment of 5.00 μB. A state with another net moment lies within 0.03 eV of this one, so its moment is unsure. The crystal's gap in r²SCAN is 1.23 eV, and the vacancy leaves 1.0 electrons in it, about 0.3 eV above the valence band, and 4.0 empty states in it, about 0.5 eV above the valence band (from 0.3 to 0.7 eV in this cell). Further empty levels lie down to about 0.2 eV under the conduction band, and further filled levels lie up to about 0.2 eV above the valence band.", "Many real oxides, nitrides and halides trap a hole on one or two anions beside a cation's vacancy, and a functional without exact exchange tends to spread it. So such a vacancy's empty levels may lie much deeper in the gap, and nothing here shows that it is a shallow acceptor.", "A learned potential (PET-OMat) gave DFT its first guess. It also pushed the atoms around this vacancy to look for other minima, and the lowest that it reached in that way led DFT to a higher form. Six further starting structures for DFT, on one of the sites, had a new bond or two between the vacancy's anions. Those gave no clearly lower form. The potential also relaxed nearby atoms of other elements into the empty site. Only its lowest result was a further starting structure for DFT, with one Cu moved in from 4.5 Å away, though the nearest Cu lies at 3.4 Å. That led to the lowest form. No run began with a new bond between the anions around the site that the Cu left, which might lower the form with the moved Cu. A form with the site still empty could persist behind a barrier, which wasn't calculated. Such a starting structure might lower another site too. Such a search can miss a still lower form. Also relaxed: Nb1 from a pushed guess, 0.31 eV higher (its largest move is Cu's 1.05 Å and its shortest new contact is Cu–O at 1.85 Å); Nb1 from its first guess, 1.07 eV higher (its largest move is Cu's 1.24 Å and its shortest new contact is Cu–O at 1.87 Å); Nb1 from a starting structure with bonded anions, 3.25 eV higher (its largest move is Cu's 1.07 Å and its shortest new contact is O–O at 1.41 Å); Nb1 from a starting structure with bonded anions, 3.76 eV higher. Part of that comparison is only on the relaxation's coarser k-points. A further site was relaxed only with that potential, which puts Nb2 higher, though it can misrank them."]}, "run_times": {"this_property": ["The learned potential PET-OMat, relaxations of a supercell with a vacancy (79 atoms, 2 defect positions): 3.1 min on 16 vCPUs (AMD EPYC).", "r²SCAN relaxation in a fixed cell, 22 runs (9 k-points): from 62 s (79 atoms, 7 steps) to 6.5 min (79 atoms, 8 steps) on 16 vCPUs, summing to 59 min.", "r²SCAN single point, 39 runs (79 atoms, spin-polarised): from 56 s (9 k-points) to 5.0 min (16 k-points) on 16 vCPUs, summing to 58 min.", "r²SCAN single point, 9 runs: from 10 s (20 atoms, 64 k-points) to 13 min (79 atoms, 9 k-points, spin-polarised) on 4 vCPUs, summing to 53 min.", "Together these used 35 vCPU-hours.", "Its runs, timed or not, include those on the perfect crystal, but not any shared ones behind its element's energy.", "Besides those, the learned potential PET-OMat, relaxations with an atom of another element moved into the empty site: 7 min on 16 vCPUs (Intel Xeon), for 64 vacancies at once."]}}